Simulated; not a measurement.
{"molecule": "Cr(CO)4(NCMe)", "what": "The cross section and rate for the ionisation of (acetonitrile)tetracarbonylchromium by electrons, with its polarisability, in the gas", "formula": "C6H3CrNO4", "ligands": {"CO": "carbonyl", "NCMe": "acetonitrile"}, "about": "Each species is calculated as one molecule in vacuum, in its lowest form found. Molecules are chosen to fill series, and some have never been made.", "series": ["The ions of M(CO)4(NCMe), in the gas", "The ions of Cr(CO)4L (L neutral), in the gas"], "method": {"structure": "The lowest form found of the neutral, a singlet, from starts that the learned potential OrbMol-v2 proposed. It was relaxed in ωB97X-D3(BJ), in PySCF.", "cross_section": "The binary-encounter-Bethe (BEB) model of Kim and Rudd (Phys. Rev. A 50, 3954), a formula with no fitted constant, on the binding and kinetic energies of Hartree–Fock orbitals from PySCF 2.15.1. Those are in def2-TZVP. The level with the largest share (99%) of the orbital that ωB97X-D3(BJ)'s ion lacks is moved to ωB97M-V's vertical ionisation energy, as is any that lies above that, and the others keep Hartree–Fock's energies, which are often too deep. The rates depend strongly on those levels, so they're rougher than the peak. It's the total over all the ions that a collision gives, but leaves out excitation followed by autoionisation. Orbitals of like energies are listed together. Atoms beyond Ne have that basis uncontracted, and SBKJC core potentials, after Huo and Kim (Chem. Phys. Lett. 319, 576). Ionisation from those cores is left out.", "on_G₀W₀'s_levels": "The same sum, on ωB97X-D3(BJ)'s orbitals in that basis, with their binding energies from PySCF's G₀W₀ (density-fitted, by analytic continuation), and with no level moved. Each estimates a band of the photoelectron spectrum, without spin–orbit coupling, though beyond about 20 eV a real band often breaks up into satellites. Levels that DFT puts deeper than 40 eV only keep DFT's energies, and are marked so. A level's make-up is Löwdin's, in the free atoms' orbitals.", "dipole_and_polarisability": "ωB97M-V without its VV10 term, in PySCF, with all electrons in x2c-TZVPPall and diffuse functions. The polarisability is the electronic part alone, from the dipole in small static fields."}, "checks_against_measurements": ["On 1 measured peak cross section of a transition metal's compound, BEB on Hartree–Fock's levels is off by 0.30 Å² (2.0%), but that is too few to judge. BEB on G₀W₀'s levels is off by 9.7%.", "The rates, and the cross sections away from the peak, aren't checked.", "On 23 measured first photoelectron bands of transition metals' compounds (mostly closed shells), G₀W₀ is off by a mean of 0.25 eV (2.6%) and at most 0.7 eV, which passes the limit of 5% that was set beforehand. Their deeper levels aren't checked.", "On 16 measured polarisabilities (of hydrides, halides, three metallocenes and OsO4), ωB97M-V is off by a mean of 0.31 Å³ (3.6%), which passes the limit of 6% that was set beforehand, as do its trends. It had no case like this one, so this counts as unchecked."], "doubts": ["Some of these results are doubtful; see the notes after them."], "vertical_ionisation_energy_eV": {"ωB97M-V": 6.84, "PBE0-D3(BJ)": 7.12, "r²SCAN-D4": 7.36, "B2GP-PLYP-D3(BJ)": 8.06}, "Hartree–Fock_orbitals_[binding_eV,kinetic_eV,electrons]": [[8.0, 90.5, 2], [8.4, 97.4, 4, "moved to the ionisation energy"], [14.4, 40.8, 4], [15.3, 54.3, 6], [16.0, 54.1, 4], [16.5, 51.7, 6], [16.9, 50.8, 6], [17.5, 51.9, 2], [18.1, 27.0, 4], [18.6, 49.6, 2], [20.3, 45.7, 2], [20.6, 69.5, 4], [21.2, 69.6, 2], [21.9, 56.9, 2], [29.3, 38.3, 2], [35.1, 60.7, 2], [39.9, 77.1, 8], [60.0, 83.1, 6], [95.0, 45.7, 2], [308.5, 436.1, 12], [425.4, 602.0, 2], [560.9, 794.4, 8]], "BEB_cross_section_Å²": {"8 eV": 0.322, "10 eV": 1.09, "12 eV": 1.79, "15 eV": 2.69, "20 eV": 5.74, "30 eV": 12.1, "50 eV": 18.2, "70 eV": 20.3, "100 eV": 20.8, "200 eV": 17.8, "500 eV": 11.2, "1000 eV": 6.94}, "its_peak": {"eV": 92, "Å²": 20.8}, "BEB_rate_coefficient_for_Maxwellian_electrons_m³_per_s": {"kT = 2 eV": {"value": 1.1e-15, "with_the_methods'_highest_and_lowest_ionisation_energies": [6.2e-16, 1.1e-15]}, "kT = 3 eV": {"value": 5.5e-15, "with_the_methods'_highest_and_lowest_ionisation_energies": [3.7e-15, 5.5e-15]}, "kT = 5 eV": {"value": 2.6e-14, "with_the_methods'_highest_and_lowest_ionisation_energies": [2.1e-14, 2.6e-14]}, "kT = 10 eV": {"value": 1.3e-13, "with_the_methods'_highest_and_lowest_ionisation_energies": [1.1e-13, 1.3e-13]}}, "on_G₀W₀'s_levels": {"G₀W₀_levels_[binding_eV,kinetic_eV,electrons,make-up]": [[6.9, 96.6, 4, "66% Cr 3d"], [7.1, 97.1, 2, "69% Cr 3d, 20% O 2p"], [13.0, 50.9, 2, "30% C 2p, 25% C 2s"], [13.1, 60.3, 2, "29% O 2p, 27% C 2s"], [13.5, 48.1, 2, "32% N 2p, 30% C 2p"], [13.6, 53.3, 2, "26% C 2p"], [13.9, 46.5, 2, "31% N 2p, 28% C 2p"], [14.3, 55.2, 4, "69% O 2p, 27% C 2p"], [14.7, 53.3, 6, "51% O 2p, 29% C 2p"], [15.2, 52.3, 8, "57% O 2p, 32% C 2p"], [16.2, 53.9, 2, "33% N 2p, 21% O 2p"], [17.0, 27.8, 4, "62% C 2p, 25% H 1s"], [17.6, 70.0, 4, "54% O 2p, 20% O 2s"], [18.1, 69.7, 2, "55% O 2p, 20% O 2s"], [18.4, 45.3, 2, "45% C 2p"], [18.6, 53.2, 2, "29% C 2s, 22% O 2p"], [25.9, 39.7, 2, "48% C 2s, 24% C 2p"], [30.0, 61.8, 2, "43% N 2s, 29% C 2s"], [33.2, 78.0, 4, "58% O 2s"], [33.9, 78.5, 4, "58% O 2s"], [52.1, 82.8, 6, "98% Cr 3p", "DFT's"], [82.0, 45.5, 2, "95% Cr 3s", "DFT's"], [282.1, 435.4, 12, "99% C 1s", "DFT's"], [394.0, 601.3, 2, "99% N 1s", "DFT's"], [524.3, 793.7, 8, "100% O 1s", "DFT's"]], "BEB_cross_section_Å²": {"8 eV": 0.392, "10 eV": 1.2, "12 eV": 1.91, "15 eV": 3.25, "20 eV": 7.72, "30 eV": 15.0, "50 eV": 21.7, "70 eV": 23.8, "100 eV": 24.0, "200 eV": 20.3, "500 eV": 12.6, "1000 eV": 7.81}, "its_peak": {"eV": 88, "Å²": 24.2}, "BEB_rate_coefficient_for_Maxwellian_electrons_m³_per_s": {"kT = 2 eV": 1.3e-15, "kT = 3 eV": 6.5e-15, "kT = 5 eV": 3.3e-14, "kT = 10 eV": 1.6e-13}, "agreement": "Its first level, at 6.90 eV, is 1% above ωB97M-V's vertical ionisation energy. Its peak is 16% above that on Hartree–Fock's levels, and its rate at kT = 3 eV is 18% above theirs."}, "in_ωB97M-V": {"dipole_moment_D": 9.31, "mean_polarisability_Å³": 20.1}, "atoms_in_ωB97X-D3(BJ)_Å": "Cr 0.000 0.000 0.000; C 0.394 1.828 0.369; O 0.661 2.935 0.492; C -0.523 0.511 -1.679; O -0.870 0.835 -2.730; C -0.307 -1.808 -0.519; O -0.456 -2.869 -0.927; C 1.760 -0.206 -0.547; O 2.850 -0.331 -0.899; C -4.043 0.235 2.298; C -2.771 0.155 1.585; N -1.779 0.098 1.011; H -4.833 0.543 1.598; H -4.298 -0.748 2.720; H -3.972 0.974 3.109", "notes_on_the_results": {"doubts": ["The double hybrid lies 0.69 eV outside the other functionals' range for the vertical ionisation energy. Either side may be wrong, as where one determinant describes a species badly."]}, "run_times": ["ωB97X-D3(BJ) relaxations of a neutral species, with its vibrations, and its single points in four functionals and with spin–orbit coupling, and its ions at that structure, its Hartree–Fock orbitals and its dipole in small fields, in PySCF (15 atoms): 1,258 s on 16 vCPUs (Intel Xeon).", "ωB97X-D3(BJ) single points of a neutral and its cation, with the neutral's Hartree–Fock orbitals and G0W0 levels, in PySCF (15 atoms): 320 s on 16 vCPUs (Intel Xeon)."]}